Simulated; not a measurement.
{"formula": "ScOF", "space_group": "P2_1/c", "property": "phonon spectrum", "method": {"name": "harmonic phonons by finite displacements in r²SCAN", "program": "The DFT code for the forces and phonopy 4.13 for the interpolation, with our own scripts for the force constants and sums", "known_error": "In our tests of r²SCAN on insulators without moments, the highest optical frequency at Γ, without any longitudinal shift, was typically 1.3% from the measured one (91 crystals) and the entropy at 298 K 1.2% (62), with nine in ten within about 6 and 4%, but one soft polar mode was 30% too low."}, "notes": ["The force constants are from frozen waves at 8 distinct wavevectors, on a superlattice that is at least 10 Å across.", "The LO–TO splitting is from Born charges and ε∞ found by perturbation theory with r²SCAN.", "The optical frequencies at Γ are without the shift of the longitudinal modes.", "The sums over the modes are given whether or not the crystal survives to each temperature, and leave out anharmonicity and thermal expansion.", "An instability between the calculated wavevectors could be missed, as could a weak one to a uniform strain.", "The Debye temperature is that of a Debye spectrum with the same mean frequency, and can lie far from the usual one, which rests on the sound waves.", "The dispersion's lines are in the reciprocal axes of the conventional cell, and run from Γ up to the wave that doubles the primitive cell. A point with * is interpolated, which is least sure for the lowest branches, and can make a real mode imaginary. At ζ = 0 the longitudinal modes have their shift for that direction.", "Wavevectors q are in the reciprocal axes of the conventional cell.", "The remaining notes are on the crystal's structure and ground state.", "The gap in r²SCAN is typically 20 to 30% too narrow, by our tests."], "caution": "The crystal's structure or ground state is in some doubt; see the notes after the results.", "values": {"has_imaginary_modes": false, "highest_frequency_cm-1": 732, "optical_frequencies_at_gamma_cm-1": [88, 158, 174, 217, 238, 240, 241, 262, 263, 266, 271, 273, 303, 312, 312, 320, 321, 331, 359, 378, 391, 413, 421, 429, 432, 452, 455, 461, 562, 567, 584, 675, 677], "highest_longitudinal_frequency_at_gamma_cm-1": 732, "frequencies_at_zone_boundary_cm-1": {"q = (1/2, 0, 0)": [79, 94, 114, 123, 135, 220, 234, 234, 240, 242, 251, 265, 273, 278, 283, 286, 311, 313, 320, 323, 329, 388, 389, 393, 400, 407, 422, 430, 432, 446, 566, 568, 588, 646, 674, 675], "q = (0, 1/2, 0)": [117, 117, 130, 130, 178, 178, 203, 203, 235, 235, 259, 259, 295, 295, 311, 311, 330, 330, 347, 347, 358, 358, 372, 372, 396, 396, 445, 445, 480, 480, 510, 510, 615, 615, 708, 708], "q = (0, 0, 1/2)": [120, 120, 126, 126, 167, 167, 213, 213, 238, 238, 252, 252, 283, 283, 316, 316, 345, 345, 358, 358, 359, 359, 369, 369, 393, 393, 449, 449, 478, 478, 496, 496, 638, 638, 688, 688], "q = (1/2, 0, 1/2)": [131, 131, 172, 172, 194, 194, 209, 209, 224, 224, 247, 247, 291, 291, 308, 308, 324, 324, 334, 334, 360, 360, 380, 380, 411, 411, 433, 433, 476, 476, 519, 519, 648, 648, 657, 657], "q = (1/2, 1/2, 0)": [132, 132, 154, 154, 176, 176, 209, 209, 218, 218, 240, 240, 286, 286, 313, 313, 329, 329, 337, 337, 364, 364, 388, 388, 415, 415, 438, 438, 488, 488, 523, 523, 603, 603, 680, 680], "q = (0, 1/2, 1/2)": [143, 143, 173, 173, 182, 182, 207, 207, 223, 223, 235, 235, 268, 268, 324, 324, 338, 338, 339, 339, 380, 380, 387, 387, 457, 457, 467, 467, 486, 486, 504, 504, 619, 619, 635, 635], "q = (1/2, 1/2, 1/2)": [147, 147, 173, 173, 180, 180, 197, 197, 215, 215, 218, 218, 267, 267, 288, 288, 348, 348, 369, 369, 402, 402, 412, 412, 446, 446, 480, 480, 490, 490, 501, 501, 605, 605, 615, 615]}, "dispersion_cm-1": {"(ζ, 0, 0)": {"ζ = 0": [0, 0, 0, 88, 158, 174, 217, 238, 240, 241, 262, 263, 271, 273, 276, 303, 313, 313, 320, 321, 331, 359, 391, 410, 421, 429, 433, 452, 452, 455, 531, 567, 584, 658, 675, 677], "ζ = 1/4*": [49, 67, 89, 134, 145, 162, 229, 238, 238, 241, 250, 268, 272, 282, 283, 291, 311, 312, 322, 323, 339, 379, 380, 392, 405, 429, 433, 436, 441, 449, 552, 566, 585, 652, 672, 679], "ζ = 1/2": [79, 94, 114, 123, 135, 220, 234, 234, 240, 242, 251, 265, 273, 278, 283, 286, 311, 313, 320, 323, 329, 388, 389, 393, 400, 407, 422, 430, 432, 446, 566, 568, 588, 646, 674, 675]}, "(0, ζ, 0)": {"ζ = 0": [0, 0, 0, 88, 158, 184, 217, 238, 240, 244, 262, 263, 266, 273, 275, 305, 312, 313, 320, 321, 331, 359, 378, 413, 421, 429, 430, 452, 455, 461, 562, 567, 584, 645, 677, 732], "ζ = 1/4*": [65, 70, 102, 139, 165, 187, 201, 229, 233, 247, 249, 263, 266, 274, 293, 309, 309, 320, 337, 346, 359, 360, 381, 401, 403, 417, 430, 436, 463, 463, 536, 561, 587, 637, 688, 726], "ζ = 1/2": [117, 117, 130, 130, 178, 178, 203, 203, 235, 235, 259, 259, 295, 295, 311, 311, 330, 330, 347, 347, 358, 358, 372, 372, 396, 396, 445, 445, 480, 480, 510, 510, 615, 615, 708, 708]}, "(0, 0, ζ)": {"ζ = 0": [0, 0, 0, 88, 172, 174, 217, 238, 240, 241, 262, 263, 271, 273, 275, 303, 313, 320, 320, 321, 331, 359, 379, 391, 421, 429, 433, 452, 455, 456, 560, 567, 584, 675, 677, 701], "ζ = 1/4*": [61, 66, 105, 135, 168, 193, 202, 215, 237, 245, 245, 257, 271, 281, 295, 299, 321, 332, 337, 338, 367, 368, 379, 384, 405, 408, 435, 449, 454, 457, 537, 544, 606, 664, 680, 697], "ζ = 1/2": [120, 120, 126, 126, 167, 167, 213, 213, 238, 238, 252, 252, 283, 283, 316, 316, 345, 345, 358, 358, 359, 359, 369, 369, 393, 393, 449, 449, 478, 478, 496, 496, 638, 638, 688, 688]}}, "density_of_states": {"bin_width_cm-1": 40, "percent_of_modes": [0, 1, 3, 6, 8, 10, 10, 9, 9, 10, 9, 8, 3, 3, 2, 4, 4, 2, 0]}, "mean_frequency_cm-1": 349, "mean_frequency_by_element_cm-1": {"Sc": 298, "O": 465, "F": 284}, "debye_temperature_of_the_mean_frequency_K": 670, "widest_gap_cm-1": 0, "zero_point_energy_meV_per_atom": 64.9, "vibrational_free_energy_meV_per_atom": {"50 K": 65, "100 K": 64, "200 K": 57, "298 K": 42, "600 K": -39, "1000 K": -202}, "vibrational_entropy_J_per_K_mol_atoms": {"50 K": 0.5, "100 K": 3.1, "200 K": 10.7, "298 K": 17.7, "600 K": 32.9, "1000 K": 45.1}, "isochoric_heat_capacity_J_per_K_mol_atoms": {"50 K": 1.6, "100 K": 6.7, "200 K": 15.3, "298 K": 19.5, "600 K": 23.3, "1000 K": 24.3}, "isochoric_specific_heat_at_298_K_J_per_g_K": 0.73, "mean_on_site_force_constant_N_per_m": {"Sc": 274, "O": 224, "F": 106}, "rms_displacement_along_one_axis_at_298_K_Å": {"Sc": 0.062, "O": 0.07, "F": 0.097}, "rms_displacement_along_one_axis_at_0_K_Å": {"Sc": 0.039, "O": 0.052, "F": 0.062}, "rms_displacement_by_axis_at_298_K_Å": {"Sc": {"a": 0.061, "b": 0.06, "c": 0.063}, "O": {"a": 0.077, "b": 0.065, "c": 0.067}, "F": {"a": 0.084, "b": 0.103, "c": 0.105}}}, "structure": {"cell": {"a": 5.167, "b": 5.146, "c": 5.236, "beta": 99.79}, "sites": [["Sc", "4e", 0.1918, 0.0275, 0.2876], ["O", "4e", 0.0441, 0.7462, 0.5123], ["F", "4e", 0.4424, 0.1724, 0.6598]], "relaxed_in": "r²SCAN", "starting_structure": "a calculated one from the Materials Project"}, "ground_state": {"method": "r²SCAN", "program": "dft", "energy_above_hull_meV_per_atom": 0, "magnetic_order": "none"}, "notes_on_the_results": {"notes": ["The zone's boundary is listed only where a wave doubles the cell. The softest mode there has 52% of its kinetic energy on Sc, 26% on F and 22% on O, and moves the atoms mostly along c.", "The spectrum has no gap wider than 6 cm⁻¹.", "The remaining notes are on the crystal's structure and ground state.", "Learned potentials relaxed some other structures of this formula and put them higher, and DFT didn't calculate them, so one may still be lower."]}, "run_times": {"this_property": ["r²SCAN single point, 19 runs (12 atoms, 96 k-points): 13 to 17 s each on 4 vCPUs (AMD EPYC), summing to 5.0 min.", "r²SCAN single point, 63 runs (24 atoms, 48 k-points): 9 to 33 s each on 16 vCPUs, summing to 13 min.", "r²SCAN DFPT permittivity and Born charges with their ground state (12 atoms, 72 k-points, further k-points of its own for the field's response): 10 s on 16 vCPUs (Intel Xeon).", "phonopy, phonon spectrum and thermal properties from given force constants (12 atoms): 4 s on 4 vCPUs (Intel Xeon).", "phonopy, phonon density of states from given force constants (12 atoms): 3 s on 4 vCPUs (Intel Xeon).", "phonopy, phonon dispersion from given force constants (12 atoms): 2 s on 4 vCPUs (Intel Xeon).", "Together these used 3.8 vCPU-hours."]}}